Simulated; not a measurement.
{"formula": "Ta2CSe2", "space_group": "R-3m", "property": "Bader charges", "method": {"name": "r²SCAN+rVV10, with Bader's analysis of the density", "program": "our DFT code", "known_error": "In our tests on over 100 crystals, our DFT code's and VASP's mean charges of an element differed by 0.01 e in the median, and by about 0.3 e at most, in perchlorates, where our DFT code's match a calculation with all the electrons."}, "notes": ["A Bader charge is not an oxidation state: in a salt it's usually smaller, and in an alloy it also counts how the atoms share the space.", "Our own script averages the atoms' charges, and gives any maximum of the density on a bond between two like atoms of a non-metal or metalloid to those atoms.", "Electrons between the atoms, as in an electride, count as an atom's unless the density has a maximum there.", "The values leave out spin–orbit coupling."], "caution": "The crystal's structure or ground state is in some doubt; see the notes after the results.", "structure": {"cell": {"a": 3.323, "c": 27.278}, "sites": [["Ta", "6c", 0, 0, 0.3754], ["C", "3a", 0, 0, 0], ["Se", "6c", 0, 0, 0.2264]], "relaxed_in": "r²SCAN+rVV10", "starting_structure": "a calculated one from the Alexandria database"}, "values": {"mean_charges_e": {"Ta": 1.79, "C": -2.04, "Se": -0.77}, "mean_basin_volumes_Å3": {"Ta": 11.9, "C": 12.0, "Se": 25.5}}, "ground_state": {"method": "r²SCAN+rVV10", "program": "our DFT code", "energy_above_hull_meV_per_atom": 0, "magnetic_order": "none"}, "notes_on_the_results": {"notes": ["The remaining notes are on the crystal's structure and ground state.", "The crystal's relaxation moved far from the starting structure.", "The crystal's relaxation began in space group C2/m with 5 atoms in the primitive cell, and ended within 0.03 Å of the higher symmetry of space group R-3m.", "An estimate puts this formula's other structure higher. It rests on a stored DFT result in VASP's r²SCAN+rVV10, shifted by a fit to the scale of our DFT code's r²SCAN+rVV10. Only the shift depends on a structure that a learned potential relaxed."]}, "run_times": {"this_property": ["Our DFT code, r²SCAN+rVV10 single point with Bader charges (5 atoms, 1,125 k-points): 9 s on 16 vCPUs (AMD EPYC)."]}}